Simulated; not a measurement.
{"formula": "Sr4As2O", "space_group": "I4/mmm", "property": "lattice thermal conductivity", "of": {"temperature_K": 600}, "method": {"name": "the phonons' Boltzmann equation with three-phonon, four-phonon and isotope scattering, and wave-like tunnelling between branches, on forces from r²SCAN+rVV10", "program": "The DFT code, phono3py 4.13 and FourPhonon 1.3, with our own scripts for the force constants", "known_error": "In our tests near 300 K, some in PBEsol, crystals that were too anharmonic for this method or had imaginary modes came out at 0.3 to 4 times the measured value."}, "notes": ["The crystal is taken as perfectly ordered, and any mixing of its elements on one kind of site, as in a solid solution, would usually lower the conductivity, and greatly if their masses differ widely.", "An element's sites are numbered in the order in which the structure lists them.", "Wavevectors q are in the reciprocal axes of the conventional cell.", "The remaining notes are on the crystal's structure and ground state.", "The gap in r²SCAN+rVV10 is typically 20 to 30% too narrow, by our tests."], "caution": "Some of these results are doubtful; see the notes after them.", "values": {"conductivity_W_per_m_K": null}, "structure": {"cell": {"a": 4.827, "c": 16.284}, "sites": [["Sr", "4c", 0, 0.5, 0], ["Sr", "4e", 0, 0, 0.1731], ["As", "4e", 0, 0, 0.364], ["O", "2a", 0, 0, 0]], "relaxed_in": "r²SCAN+rVV10", "starting_structure": "a calculated one from the Materials Project"}, "ground_state": {"method": "r²SCAN+rVV10", "program": "dft", "energy_above_hull_meV_per_atom": 0, "magnetic_order": "none"}, "notes_on_the_results": {"notes": ["The conductivity isn't settled, since at 600 K the calculated widths of its phonons are on average 55.8% of their frequencies, counting none as over 100%, and we trust this perturbation theory only up to 8%. Without four-phonon scattering, whose calculated rates are unsure once they are so high, the mean width would be 24.6%. The fitted force constants give no imaginary phonon.", "The solution itself came to 0.33 W/(m K), as a mean over directions. That and the figures below may be far off, and count as no values. In our tests, crystals that were too anharmonic mostly came out at 0.4 to 0.9 times their measured conductivities, but CuI at 4 times. The force constants were fitted to the forces in 98 randomly displaced supercells, with Born charges found by perturbation theory with r²SCAN.", "By direction, the solution came to 0.33 W/(m K) in the plane of a and b, and 0.31 along c.", "The heat capacity is 1.51 MJ/(m³ K). In displacements as large as classical thermal motion's, the cubic forces are 23% of the harmonic ones. The strongest bonds set that figure, which says little of a loosely held atom. Over all the modes, most of which carry little heat, the phonons' widths are on average 55.8% of their frequencies, and would be 24.6% without four-phonon scattering. Four-phonon collisions make 44% of the scattering of those that carry the heat.", "Half of the heat is carried by phonons below 58 cm⁻¹, and nine tenths below 397, in a spectrum that reaches 457 and whose widest gap runs from 251 to 367. Half is carried by free paths of over 0.85 nm, in modes that hold 1.0% of the heat capacity. Half is carried by phonons that are faster than 2.5 km/s, and half by those that live longer than 0.51 ps. These medians follow whichever modes still carry the heat, so more scattering can raise them.", "By frequency, in steps of 50 cm⁻¹ from zero, the shares of the heat are 48, 9, 9, 8, 10, 0, 0, 6 and 9%. By branch, counted from the lowest at each wavevector, the first 6 carry 30, 16, 5, 1, 1 and 1%, and the other 15 together 46%.", "These are the 8 modes with the largest shares of the heat on this mesh of 1,690 wavevectors, each with its number of equivalent wavevectors, its frequency, speed and lifetime, and their joint share: branch 1 at q = (1/13, 0, 1/5), ×8, 18 cm⁻¹, 2.6 km/s, 12 ps, 7.5%; branch 1 at q = (0, 0, 1/5), ×2, 11 cm⁻¹, 2.6 km/s, 43 ps, 6.0%; branch 2 at q = (0, 0, 1/5), ×2, 11 cm⁻¹, 2.6 km/s, 43 ps, 6.0%; branch 1 at q = (1/13, 0, 0), ×4, 14 cm⁻¹, 2.6 km/s, 15 ps, 5.9%; branch 1 at q = (1/13, 0, 2/5), ×8, 26 cm⁻¹, 2.5 km/s, 8.3 ps, 3.6%; branch 2 at q = (1/13, 0, 0), ×4, 14 cm⁻¹, 2.7 km/s, 5.2 ps, 2.1%; branch 3 at q = (1/13, 0, 0), ×4, 26 cm⁻¹, 4.8 km/s, 1.5 ps, 2.1%; branch 2 at q = (1/13, 1/13, 1/5), ×8, 26 cm⁻¹, 2.9 km/s, 2.7 ps, 1.9%. The modes nearest Γ also stand for the longer waves that the mesh misses, so their shares, and those of the lowest frequencies, depend on the mesh. The four-phonon rates are sampled at random, so the lifetime and share of a mode that is scattered mostly that way can be far off.", "It would be 151% higher without four-phonon scattering, the same with one isotope of each element, and the same by relaxation times. The rise without four-phonon scattering is more than those collisions' share suggests, partly since it rests on modes with little other scattering, which are sampled coarsely. Tunnelling between modes gives 45% of it, or 0.15 W/(m K), which is left out of the shares of the heat above. Our own correction for the longest sound waves, which phono3py's mesh samples poorly, gives 6% of the conductivity. In grains of 100 nm, whose walls scatter every phonon, it is 0.30 W/(m K), or 91% as much. Of the heat in those grains, tunnelling aside, half is carried below 98 cm⁻¹ and nine tenths below 410, and the lowest three branches carry 43%. With the bulk crystal's tunnelling, the conductivity within such a grain is 0.32 W/(m K) along a, 0.32 along b and 0.26 along c. Tunnelling isn't calculated again for the mean values without four-phonon scattering, with one isotope of each element and in grains, but is held at 0.15 W/(m K).", "By the fitted force constants, the lowest optical mode at Γ is 62 cm⁻¹, moving the atoms mostly along c, with 53% of its kinetic energy on O and 46% on Sr (38% on Sr2); and the lowest mode of the waves that double the cell, at q = (1/2, 1/2, 0), is 27 cm⁻¹, with 96% of its kinetic energy on Sr (69% on Sr2 and 28% on Sr1). Under 40 cm⁻¹ the fit can be off by tens of cm⁻¹, and can hide a weak instability.", "At 600 K its phonons are strongly damped. Heat then also shifts their frequencies, which is left out, and can change the value by a third or more.", "A separate calculation of its harmonic spectrum, by frozen waves, found no imaginary mode at its own wavevectors."]}, "run_times": {"this_property": ["Drawing of randomly displaced supercells: 1 s on 4 vCPUs (AMD EPYC).", "r²SCAN+rVV10 single point, 62 runs: from 9 s (28 atoms, 12 k-points) to 36 s (35 atoms, 3×3×3 k-mesh) on 16 vCPUs, summing to 15 min.", "r²SCAN+rVV10 single point, 40 runs: from 18 s (21 atoms, 12 k-points) to 31 s (28 atoms, 8 k-points) on 4 vCPUs (AMD EPYC), summing to 16 min.", "r²SCAN DFPT permittivity and Born charges with their ground state (7 atoms, 72 k-points, further k-points of its own for the field's response): 35 s on 4 vCPUs (AMD EPYC).", "phono3py and FourPhonon, phonon Boltzmann transport with three-phonon scattering and randomly sampled four-phonon processes, after a fit of force constants to given forces (7 atoms, 1,690 three-phonon q-points): 4.5 min on 16 vCPUs (AMD EPYC).", "Together these used 6.3 vCPU-hours."]}}